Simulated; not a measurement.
{"title": "The residual resistivity of W (bcc) with Cr on sites of W, 25.0 for each 100 of all its sites", "composition, at.%": {"W": 75.0, "Cr": 25.0}, "the perfect crystal": "W (bcc), Im-3m (229)", "series": ["The residual resistivity of W (bcc) with Cr on sites of W", "The residual resistivity of W (bcc) with defects, about 25 for each 100 of all the crystal's sites", "The residual resistivity of metals with Cr on sites of the host, about 25 for each 100 of all the crystal's sites"], "method": "The Kubo–Greenwood formula, summed by our own script on the levels and velocities of plane-wave PAW DFT in VASP 6.6.1, in r²SCAN, PBEsol and LDA, all on structures that PBEsol relaxed at 400 eV on 2×2×2 k-points. Each method has one self-consistent run on each cell, on 8 other inequivalent k-points, at 400 eV, with a Gaussian smearing of 0.1 eV and the PBE PAW datasets Cr_pv and W. These cells have no spin, since PBEsol, begun with parallel moments, had kept none over 0.15 μB by the end of its relaxation, though its iterations can lose weak ones. A periodic cell conducts perfectly by itself, so each one's conductivity, as a mean over directions, was summed with an added scattering rate η of 0.1 to 0.5 eV (a Lorentzian's half width), and fitted to 1/(ρ + aη) + cη. The result is the cells' mean ρ, and the extrapolation is our own. The atoms are at rest, so it leaves out phonons, as well as grain boundaries, surfaces, spin–orbit coupling and localisation beyond the cell.", "structures found by": "Three supercells of different shapes each had 200 W sites. In each, 50 random W atoms were replaced by Cr. Each cell was shaken and relaxed on the learned potential PET-MAD, and PBEsol then relaxed its atoms and its cell. The disorder is frozen in, and wasn't annealed. We didn't calculate whether the crystal would hold so much, or would hold it in this form, so a real film may instead have other defects, clusters or a second phase.", "our tests": "We compared about 680 of our results with about 3 defects for each 100 sites, in PBEsol, with the dilute limit by another method and program, which they needn't match exactly. In hosts with ample carriers, about 530 defects with no spin gave a median of 0.99 times that limit, with four fifths between 0.78 and 1.22 times, and all between 0.3 and 2.5. Another 70 weak scatterers, whose limit is under 5 µΩ·cm, gave 0.8 to 2.3 times, and 34 that were run with spin 0.2 to 1.9. In semimetals and other hosts with few carriers, 46 gave 0.1 to 3.3 times. That leaves out the cases that we call unresolved and ten whose guests lay in another place, and no larger amount was compared. The functionals share these errors, so their spread is no bound on them.", "lab check": "This method narrowly passed its lab check on crystals. r²SCAN (or PBEsol, for three with moments) was off by a factor of 1.32 on average, where our limit for passing is 1.35, against the measured residual resistivities of 21 crystals with 2 to 26% of vacancies or solutes. It gave 0.6 to 1.3 times the measured value, but 3.5 times for one nitride whose perfect crystal is unstable. It put in the right order all ten pairs that differ only in amount, and whose measured values differ by over 20%. None had interstitials or exchanged atoms, and none was of NiAl, TiN, Ru, Mo, Rh or Ir.", "doubts": ["Spin–orbit coupling, which these values lack, raised the resistivity of a lone defect of their sort by 54% in our other runs.", "Some of these results are doubtful; see the notes after them."], "results": {"r²SCAN": {"the residual resistivity, in µΩ·cm": 5.1, "the same from each cell alone, µΩ·cm": [4.3, 5.7, 5.4], "the same from η of 0.2 to 0.6 eV, µΩ·cm": 6.2, "the same for the perfect crystal, which should give zero, µΩ·cm": 0.1, "states at the Fermi level, per eV and atom": 0.51, "the perfect crystal's states there": 0.4}, "PBEsol": {"the residual resistivity, in µΩ·cm": 5.0, "the same from each cell alone, µΩ·cm": [4.5, 5.2, 5.2], "the same from η of 0.2 to 0.6 eV, µΩ·cm": 6.0, "the same for the perfect crystal, which should give zero, µΩ·cm": 0.1, "states at the Fermi level, per eV and atom": 0.57, "the perfect crystal's states there": 0.44}, "LDA": {"the residual resistivity, in µΩ·cm": 5.1, "the same from each cell alone, µΩ·cm": [4.7, 5.0, 5.5], "the same from η of 0.2 to 0.6 eV, µΩ·cm": 6.2, "the same for the perfect crystal, which should give zero, µΩ·cm": 0.1, "states at the Fermi level, per eV and atom": 0.57, "the perfect crystal's states there": 0.45}}, "the methods' range, as % of their mean": 2, "the resistivity over the number of defects for each 100 of all the sites, µΩ·cm": {"r²SCAN": 0.2, "PBEsol": 0.2, "LDA": 0.2}, "each element's rough share of the states at the Fermi level within the atoms' spheres, in r²SCAN, %": {"W": 60, "Cr": 40}, "the relaxed cells, in PBEsol": {"density, g/cm³": 17.2, "the perfect crystal's density, g/cm³": 19.7, "swelling over the perfect crystal with as many sites, % by volume (unsure by 0.5 points or more)": -6.3, "the largest principal strain of any cell against the perfect crystal, at equal volumes, % (unsure by up to 2 points)": 0.1, "rms move of the atoms from their sites, Å": 0.05, "shortest and typical distance from an atom of the first element to the nearest of the second, Å": {"Cr–Cr": [2.51, 2.61], "Cr–W": [2.54, 2.59], "W–W": [2.59, 2.64]}}, "the first cell": {"vectors, Å": [[-3.082, -6.152, -12.306], [3.071, -12.296, 6.152], [-13.852, -1.545, 4.614]], "atoms, Å": [["Cr", -10.74, -13.86, -4.58], ["Cr", -4.61, -7.69, -10.74], ["Cr", -9.22, -15.32, -3.07], ["Cr", -7.74, -13.84, -4.55], ["Cr", -3.07, -9.18, -9.22], ["Cr", -4.64, -13.82, -4.57], ["Cr", -15.43, -9.24, -6.12], ["Cr", -10.78, -7.67, -7.71], ["Cr", -13.84, -13.83, -1.53], ["Cr", -9.21, -12.37, -3.08], ["Cr", -6.13, -9.19, -6.14], ["Cr", -9.22, -15.37, 0.0], ["Cr", -7.71, -13.84, -1.57], ["Cr", -1.56, -7.68, -7.7], ["Cr", -4.6, -13.78, -1.54], ["Cr", -3.11, -12.28, -3.0], ["Cr", -3.07, -15.38, 0.01], ["Cr", -0.04, -15.41, 0.02], ["Cr", -12.33, -9.2, -3.06], ["Cr", -6.1, -6.13, -6.12], ["Cr", -4.59, -7.64, -4.64], ["Cr", -3.12, -6.14, -6.12], ["Cr", -9.22, -15.41, 3.11], ["Cr", -4.55, -10.81, -1.52], ["Cr", -3.11, -12.28, -0.05], ["Cr", -1.61, -10.78, -1.52], ["Cr", -0.01, -9.22, -3.07], ["Cr", -12.29, -6.15, -3.03], ["Cr", -10.83, -7.65, -1.54], ["Cr", -4.6, -4.65, -4.66], ["Cr", -3.1, -6.17, -3.14], ["Cr", -9.23, -15.39, 6.12], ["Cr", -4.59, -10.79, 1.48], ["Cr", -3.08, -9.31, -0.05], ["Cr", -4.64, -13.86, 4.62], ["Cr", -12.3, -12.33, 6.15], ["Cr", -12.29, -6.15, -0.06], ["Cr", -10.82, -4.63, -1.54], ["Cr", -12.3, -9.24, 3.04], ["Cr", -10.8, -7.69, 1.51], ["Cr", -6.16, -3.09, -3.11], ["Cr", -9.26, -9.24, 3.08], ["Cr", -10.76, -13.82, 7.66], ["Cr", -9.27, -12.35, 6.17], ["Cr", -1.55, -10.78, 4.61], ["Cr", -9.26, -3.08, -0.03], ["Cr", -9.24, -9.27, 6.15], ["Cr", -9.25, -12.31, 9.19], ["Cr", -7.71, -1.54, 1.52], ["Cr", -4.64, -1.52, 1.54], ["W", -9.24, -18.46, -3.08], ["W", -7.73, -16.89, -4.59], ["W", -6.16, -15.37, -6.12], ["W", -6.19, -18.47, -3.08], ["W", -4.64, -16.91, -4.6], ["W", -3.11, -15.38, -6.14], ["W", -1.52, -13.84, -7.68], ["W", -1.55, -16.92, -4.6], ["W", -13.82, -13.87, -4.62], ["W", -12.31, -12.34, -6.13], ["W", -13.84, -16.92, -1.55], ["W", -12.28, -15.37, -3.1], ["W", -9.25, -12.34, -6.08], ["W", -7.69, -10.74, -7.66], ["W", -6.14, -9.17, -9.24], ["W", -12.31, -18.47, 0.01], ["W", -10.76, -16.89, -1.56], ["W", -6.16, -12.32, -6.09], ["W", -4.62, -10.71, -7.67], ["W", -7.73, -16.85, -1.54], ["W", -6.19, -15.29, -3.06], ["W", -3.09, -12.3, -6.11], ["W", -1.54, -10.73, -7.68], ["W", -4.6, -16.88, -1.5], ["W", -3.13, -15.31, -3.04], ["W", -1.57, -13.8, -4.58], ["W", -0.02, -15.37, -3.03], ["W", -13.88, -7.69, -7.7], ["W", -13.89, -10.72, -4.59], ["W", -12.33, -9.21, -6.14], ["W", -12.3, -12.32, -3.07], ["W", -10.78, -10.78, -4.57], ["W", -9.25, -9.21, -6.15], ["W", -7.67, -7.67, -7.67], ["W", -6.15, -6.17, -9.22], ["W", -12.31, -15.36, -0.01], ["W", -10.7, -13.85, -1.57], ["W", -7.69, -10.79, -4.59], ["W", -4.61, -7.66, -7.63], ["W", -3.07, -6.22, -9.2], ["W", -10.73, -16.91, 1.58], ["W", -6.12, -12.36, -3.05], ["W", -4.61, -10.77, -4.58], ["W", -3.09, -9.17, -6.14], ["W", -7.74, -16.89, 1.58], ["W", -6.15, -15.33, -0.03], ["W", -1.53, -10.75, -4.57], ["W", -1.63, -13.81, -1.49], ["W", -0.05, -12.27, -3.04], ["W", -13.86, -7.72, -4.56], ["W", -12.31, -6.15, -6.14], ["W", -13.86, -10.73, -1.55], ["W", -10.81, -7.68, -4.56], ["W", -9.24, -6.14, -6.15], ["W", -12.34, -12.29, 0.0], ["W", -10.78, -10.76, -1.56], ["W", -9.26, -9.22, -3.06], ["W", -7.64, -7.67, -4.65], ["W", -4.62, -4.61, -7.58], ["W", -12.32, -15.4, 3.11], ["W", -10.75, -13.87, 1.54], ["W", -9.21, -12.33, -0.03], ["W", -7.68, -10.81, -1.56], ["W", -6.11, -9.23, -3.1], ["W", -7.71, -13.87, 1.52], ["W", -6.08, -12.31, -0.04], ["W", -3.07, -9.26, -3.05], ["W", -1.57, -7.65, -4.62], ["W", -6.16, -15.37, 3.11], ["W", -4.57, -13.85, 1.5], ["W", -1.59, -13.9, 1.49], ["W", -0.03, -12.29, 0.0], ["W", 1.55, -13.83, 1.53], ["W", -15.41, -6.18, -3.03], ["W", -13.81, -7.69, -1.57], ["W", -12.3, -9.19, 0.0], ["W", -9.28, -6.13, -3.05], ["W", -7.62, -4.58, -4.63], ["W", -12.34, -12.28, 3.08], ["W", -10.79, -10.72, 1.57], ["W", -9.28, -9.2, 0.01], ["W", -7.7, -7.69, -1.55], ["W", -6.09, -6.14, -3.15], ["W", -10.75, -13.85, 4.67], ["W", -9.24, -12.32, 3.1], ["W", -7.7, -10.77, 1.54], ["W", -6.1, -9.29, -0.02], ["W", -4.58, -7.72, -1.57], ["W", -1.59, -4.64, -4.66], ["W", -7.73, -13.92, 4.65], ["W", -6.14, -12.33, 3.07], ["W", -1.53, -7.74, -1.58], ["W", -3.1, -12.32, 3.06], ["W", -1.6, -10.79, 1.48], ["W", -0.01, -9.26, -0.04], ["W", -1.58, -13.84, 4.59], ["W", -0.01, -12.29, 3.05], ["W", -13.76, -4.64, -1.53], ["W", -13.82, -7.71, 1.51], ["W", -9.33, -6.16, -0.04], ["W", -7.72, -4.57, -1.55], ["W", -10.76, -10.77, 4.63], ["W", -7.74, -7.71, 1.54], ["W", -6.17, -6.15, -0.03], ["W", -4.63, -4.61, -1.6], ["W", -3.12, -3.11, -3.14], ["W", -7.75, -10.78, 4.65], ["W", -6.17, -9.26, 3.07], ["W", -4.61, -7.74, 1.51], ["W", -3.07, -6.17, -0.04], ["W", -1.55, -4.63, -1.58], ["W", -7.75, -13.84, 7.64], ["W", -6.16, -12.36, 6.16], ["W", -4.62, -10.79, 4.62], ["W", -3.09, -9.28, 3.06], ["W", -1.55, -7.73, 1.5], ["W", 0.02, -6.17, -0.04], ["W", -3.1, -12.33, 6.16], ["W", 0.0, -9.28, 3.06], ["W", -0.03, -12.31, 6.16], ["W", 1.56, -10.79, 4.58], ["W", -13.83, -4.62, 1.48], ["W", -12.3, -6.18, 3.02], ["W", -10.81, -4.6, 1.44], ["W", -12.3, -9.26, 6.13], ["W", -10.76, -7.76, 4.57], ["W", -9.27, -6.18, 3.04], ["W", -7.74, -4.58, 1.5], ["W", -6.21, -3.02, -0.01], ["W", -10.73, -10.84, 7.65], ["W", -7.74, -7.74, 4.64], ["W", -6.17, -6.15, 3.08], ["W", -4.63, -4.58, 1.53], ["W", -3.09, -3.04, 0.01], ["W", -1.53, -1.52, -1.56], ["W", -7.74, -10.78, 7.69], ["W", -6.19, -9.21, 6.22], ["W", -4.63, -7.7, 4.65], ["W", -3.08, -6.15, 3.08], ["W", -1.52, -4.57, 1.55], ["W", 0.0, -3.03, 0.03], ["W", -1.55, -7.7, 4.63], ["W", 0.01, -6.14, 3.08], ["W", -12.33, -3.05, 3.03], ["W", -12.32, -6.13, 6.16], ["W", -10.8, -4.6, 4.61], ["W", -9.23, -3.04, 3.04], ["W", -7.71, -4.6, 4.61], ["W", -6.18, -3.01, 3.06], ["W", -16.92, -7.71, -7.68]]}, "notes_on_the_results": {"doubts": ["In r²SCAN, PBEsol and LDA a higher range of η moves the value by over 20%."]}, "run_times": ["relaxations with the learned potential PET-MAD, and not DFT, 4 runs (200 atoms): 21 to 24 s each on 4 vCPUs (AMD EPYC).", "PBEsol test for moments, in VASP, 3 runs (200 atoms): 2,463 to 5,219 s each on 32 vCPUs (AMD EPYC, Intel Xeon).", "PBEsol relaxation, in VASP, 4 runs (200 atoms): 775 to 5,328 s each on 32 vCPUs (AMD EPYC, Intel Xeon).", "r²SCAN single point with optical matrix elements, in VASP, 6 runs (200 atoms): 2,029 to 6,727 s each on 32 vCPUs (AMD EPYC, Intel Xeon).", "PBEsol single point with optical matrix elements, in VASP, 6 runs (200 atoms): 1,462 to 6,151 s each on 32 vCPUs (AMD EPYC, Intel Xeon).", "LDA single point with optical matrix elements, in VASP, 6 runs (200 atoms): 1,051 to 10,370 s each on 32 vCPUs (AMD EPYC, Intel Xeon)."]}